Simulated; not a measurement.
{"formula": "Bi4GeS7", "space_group": "Cm", "property": "Raman spectrum", "method": {"name": "harmonic modes at Γ, from force constants by displacements in r²SCAN+rVV10, and Born charges and Raman tensors by perturbation theory in r²SCAN, with Placzek's formula for a powder's areas at 532 nm and 300 K, off resonance", "program": "The DFT code, with our own scripts for the modes, their symmetries and their areas", "known_error": "In our tests on 40 insulators, half of 110 measured Raman lines were met within 1.4%, and nine in ten within 7%; none of those crystals had an imaginary mode at Γ."}, "notes": ["Strongest means of largest area. Widths aren't calculated, and a narrow line may stand taller.", "A mode whose frequency is imaginary or zero has no Raman strength.", "Only a few kinds of bond are examined in naming a mode's motion, so it may also stretch others.", "Polar modes are given at their transverse frequencies, with only the Raman area that is scattered within about 15 cm⁻¹ of those. Their longitudinal and oblique waves scatter at other frequencies, and are left out of the lines, the total and the shares.", "A negative frequency is an imaginary one.", "The vibrations are calculated without spin–orbit coupling, which can shift them with such heavy atoms.", "Stability away from Γ wasn't calculated.", "The remaining notes are on the crystal's structure and ground state.", "The ground state's two gaps alone don't show whether spin–orbit coupling has inverted the bands.", "Without spin–orbit coupling, the gap in r²SCAN+rVV10 of a compound of Pb, Bi or Po can be far wider than the real one, as it is in PbTe and Bi₂Te₃.", "With spin–orbit coupling a gap in r²SCAN+rVV10 is usually too narrow, unless the bands are inverted, so it needn't be nearer the real one than the gap without."], "caution": "Some of these results are doubtful; see the notes after them.", "structure": {"cell": {"a": 12.954, "b": 3.948, "c": 11.982, "beta": 105.05}, "sites": [["Bi", "2a", 0, 0, 0], ["Bi", "2a", 0.1419, 0, 0.426], ["Bi", "2a", 0.3061, 0, 0.1527], ["Bi", "2a", 0.6611, 0, 0.7484], ["Ge", "2a", 0.8962, 0, 0.5712], ["S", "2a", 0.0243, 0, 0.7722], ["S", "2a", 0.2789, 0, 0.6389], ["S", "2a", 0.3456, 0, 0.9436], ["S", "2a", 0.5272, 0, 0.5316], ["S", "2a", 0.662, 0, 0.0276], ["S", "2a", 0.7525, 0, 0.3532], ["S", "2a", 0.9615, 0, 0.2131]], "relaxed_in": "r²SCAN+rVV10", "starting_structure": "a calculated one from the Alexandria database"}, "values": {"lines_allowed_by_symmetry": 33, "strongest_line_cm-1": null, "strongest_line_percent_of_area": null, "strongest_line_efficiency_1e-9_per_cm_per_sr": null, "total_efficiency_1e-9_per_cm_per_sr": null, "lines": [{"frequency_cm-1": -48, "symmetry": "A″", "area_percent_of_strongest": null, "kinetic_energy_and_motion": "S 51%, Ge 47%; stretches Ge–S"}, {"frequency_cm-1": 10, "symmetry": "A″", "area_percent_of_strongest": null, "kinetic_energy_and_motion": "Bi 84%"}, {"frequency_cm-1": 22, "symmetry": "A′", "area_percent_of_strongest": null, "kinetic_energy_and_motion": "Bi 56%, Ge 32%"}, {"frequency_cm-1": 40, "symmetry": "A″", "area_percent_of_strongest": null, "kinetic_energy_and_motion": "Bi 93%"}, {"frequency_cm-1": 41, "symmetry": "A′", "area_percent_of_strongest": null, "kinetic_energy_and_motion": "S 51%, Bi 41%"}, {"frequency_cm-1": 45, "symmetry": "A′", "area_percent_of_strongest": null, "kinetic_energy_and_motion": "Bi 79%"}, {"frequency_cm-1": 51, "symmetry": "A″", "area_percent_of_strongest": null, "kinetic_energy_and_motion": "Bi 94%"}, {"frequency_cm-1": 56, "symmetry": "A′", "area_percent_of_strongest": null, "kinetic_energy_and_motion": "Bi 89%"}, {"frequency_cm-1": 68, "symmetry": "A′", "area_percent_of_strongest": null, "kinetic_energy_and_motion": "Bi 53%, S 46%"}, {"frequency_cm-1": 79, "symmetry": "A″", "area_percent_of_strongest": null, "kinetic_energy_and_motion": "Ge 35%, Bi 33%, S 32%"}, {"frequency_cm-1": 82, "symmetry": "A′", "area_percent_of_strongest": null, "kinetic_energy_and_motion": "Bi 77%, S 20%"}, {"frequency_cm-1": 92, "symmetry": "A′", "area_percent_of_strongest": null, "kinetic_energy_and_motion": "Bi 60%, S 27%"}, {"frequency_cm-1": 95, "symmetry": "A″", "area_percent_of_strongest": null, "kinetic_energy_and_motion": "S 86%; stretches Bi–S"}, {"frequency_cm-1": 110, "symmetry": "A′", "area_percent_of_strongest": null, "kinetic_energy_and_motion": "Ge 46%, Bi 31%, S 23%"}, {"frequency_cm-1": 117, "symmetry": "A′", "area_percent_of_strongest": null, "kinetic_energy_and_motion": "S 51%, Bi 43%"}, {"frequency_cm-1": 134, "symmetry": "A′", "area_percent_of_strongest": null, "kinetic_energy_and_motion": "S 66%, Bi 33%"}, {"frequency_cm-1": 150, "symmetry": "A′", "area_percent_of_strongest": null, "kinetic_energy_and_motion": "Ge 48%, Bi 27%, S 25%"}, {"frequency_cm-1": 164, "symmetry": "A′", "area_percent_of_strongest": null, "kinetic_energy_and_motion": "S 90%; stretches Bi–S"}, {"frequency_cm-1": 168, "symmetry": "A″", "area_percent_of_strongest": null, "kinetic_energy_and_motion": "S 97%; stretches Bi–S"}, {"frequency_cm-1": 181, "symmetry": "A″", "area_percent_of_strongest": null, "kinetic_energy_and_motion": "S 98%; stretches Bi–S"}, {"frequency_cm-1": 187, "symmetry": "A′", "area_percent_of_strongest": null, "kinetic_energy_and_motion": "S 78%; stretches Bi–S"}, {"frequency_cm-1": 207, "symmetry": "A″", "area_percent_of_strongest": null, "kinetic_energy_and_motion": "S 97%; stretches Bi–S"}, {"frequency_cm-1": 208, "symmetry": "A′", "area_percent_of_strongest": null, "kinetic_energy_and_motion": "S 93%; stretches Bi–S"}, {"frequency_cm-1": 214, "symmetry": "A″", "area_percent_of_strongest": null, "kinetic_energy_and_motion": "S 100%"}, {"frequency_cm-1": 221, "symmetry": "A′", "area_percent_of_strongest": null, "kinetic_energy_and_motion": "S 93%; stretches Bi–S"}, {"frequency_cm-1": 224, "symmetry": "A′", "area_percent_of_strongest": null, "kinetic_energy_and_motion": "S 96%; stretches Bi–S"}, {"frequency_cm-1": 239, "symmetry": "A′", "area_percent_of_strongest": null, "kinetic_energy_and_motion": "S 95%; stretches Bi–S"}, {"frequency_cm-1": 245, "symmetry": "A″", "area_percent_of_strongest": null, "kinetic_energy_and_motion": "S 100%; stretches Bi–S"}, {"frequency_cm-1": 246, "symmetry": "A′", "area_percent_of_strongest": null, "kinetic_energy_and_motion": "S 94%; stretches Bi–S"}, {"frequency_cm-1": 257, "symmetry": "A′", "area_percent_of_strongest": null, "kinetic_energy_and_motion": "S 95%; stretches Bi–S"}, {"frequency_cm-1": 274, "symmetry": "A′", "area_percent_of_strongest": null, "kinetic_energy_and_motion": "S 91%; stretches Bi–S"}, {"frequency_cm-1": 277, "symmetry": "A′", "area_percent_of_strongest": null, "kinetic_energy_and_motion": "S 97%; stretches Bi–S"}, {"frequency_cm-1": 293, "symmetry": "A′", "area_percent_of_strongest": null, "kinetic_energy_and_motion": "S 96%; stretches Bi–S"}], "optical_modes_by_where_symmetry_allows_them": {"Raman and infrared": "22A′ + 11A″"}, "mean_electronic_permittivity": 14.14}, "ground_state": {"method": "r²SCAN+rVV10", "program": "dft", "energy_above_hull_meV_per_atom": 49, "magnetic_order": "none"}, "notes_on_the_results": {"notes": ["Its lines under 50 cm⁻¹ aren't counted among the strongest, in the shares or in the efficiencies. They lie close to the laser's own line, and their areas go nearly as the inverse square of an unsure frequency. As calculated, and in percent of the strongest line above 50 cm⁻¹, those areas are 840 at 10, 123 at 22, 61 at 40, 46 at 41 and 66 at 45 cm⁻¹.", "By the unsettled areas, the line of largest area above 50 cm⁻¹, at 239 cm⁻¹ and of symmetry A′, has an efficiency of 12021 × 10⁻⁹ per cm and steradian, and 12% of the area of all the transverse lines above 50 cm⁻¹. Together, they have 98831 × 10⁻⁹ per cm and steradian.", "The line at 224 cm⁻¹ is 93% as strong as the strongest, so a small error could make them change places.", "No strongest line or area counts as a value, since the structure is unstable as calculated.", "In the vibration at 239 cm⁻¹, with the largest move of an atom taken as 0.1 Å, the first-order changes of length include −0.03 to +0.04 Å for Ge–S (2.55 to 2.79 Å long, and changing most at 2.55) and −0.10 to +0.07 Å for Bi–S (2.68 to 3.00 Å long, and changing most at 2.98).", "For the three strongest lines above 50 cm⁻¹ by the unsettled areas, the sites with at least 15% of the kinetic energy are: S7 (33%), S6 (24%) and S3 (18%) in the A′ line at 239 cm⁻¹; S4 (35%), S2 (21%) and S7 (21%) in the A′ line at 224 cm⁻¹; S1 (35%) and S2 (17%) in the A′ line at 246 cm⁻¹. An element's sites are numbered in the structure's order.", "With a least direct gap of only 1.02 eV in r²SCAN+rVV10, the Raman strengths are rough, and in our test a gap of 1.2 eV gave ZnO the wrong strongest line. They grow fast as a gap narrows, so any error in the gap shows in them, and a laser of 2.33 eV that is near the real gap, or above it, gives other strengths, by resonance.", "An imaginary frequency means that in r²SCAN+rVV10 the crystal would distort along that vibration. Moving the atoms along the vibration at 48i cm⁻¹ would lower the space group to P1.", "The remaining notes are on the crystal's structure and ground state.", "The crystal's relaxation moved far from the starting structure.", "The crystal's strongest bonds, judged by their lengths, formed layers before its relaxation, and now form a three-dimensional network."]}, "run_times": {"this_property": ["r²SCAN+rVV10 finite-difference Γ-point phonons with their ground state (12 atoms, 80 k-points): 2.8 min on 16 vCPUs (AMD EPYC).", "r²SCAN DFPT permittivity and Born charges with their ground state (12 atoms, 80 k-points, 540-point k-mesh for the density and further k-points of its own for the field's response): 2.3 min on 16 vCPUs (AMD EPYC).", "r²SCAN DFPT Raman tensors and χ⁽²⁾ with their ground state (12 atoms, 72 k-points, 576-point k-mesh for the density and further k-points of its own for the field's response): 12 min on 16 vCPUs (AMD EPYC).", "Together these used 4.6 vCPU-hours."]}}